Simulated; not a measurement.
{"formula": "NaPaSe2S", "space_group": "Cmcm", "property": "effective masses", "method": {"name": "r²SCAN+rVV10 without spin–orbit coupling or phonons, as the bare bands' conductivity masses, averaged over each edge's carriers at 300 K", "program": "The DFT code and BoltzTraP2 26.3.1"}, "notes": ["A carrier's mass is the harmonic mean over directions.", "The distance to the next band is the least at one k-point, among the states within 0.1 eV of the edge.", "In reality an actinide's 5f bands are much changed by spin–orbit coupling and by correlation, which are left out, so the figures for any edge that is made of them are only a rough guide.", "Coordinates of k are in the reciprocal axes of the conventional cell.", "The remaining notes are on the crystal's structure and ground state.", "Few compounds of Pa have been made, so a missing competing phase is likelier than usual.", "The gap in r²SCAN+rVV10 is typically 20 to 30% too narrow, by our tests.", "With spin–orbit coupling a gap in r²SCAN+rVV10 is usually too narrow, so it needn't be nearer the real one than the gap without."], "caution": "Some of these results are doubtful; see the notes after them.", "values": {"electron_mass_mₑ": 9.4, "electron_masses_by_direction_mₑ": {"along a": 4.1, "along b": 24, "along c": 31}, "electron_density_of_states_mass_mₑ": 16, "effective_density_of_conduction_states_at_300_K_per_cm3": 1.6e+21, "conduction_bottom_at": "zone-boundary point k = (0.5, 0.5, 0)", "distance_to_the_next_conduction_band_eV": 0.0, "hole_mass_mₑ": 1.1, "hole_masses_by_direction_mₑ": {"along c": 0.5, "along b": 2.1, "along a": 2.7}, "hole_density_of_states_mass_mₑ": 2.3, "effective_density_of_valence_states_at_300_K_per_cm3": 8.7e+19, "valence_top_at": "near k = (0, 1, 0.38)", "distance_to_the_next_valence_band_eV": 0.0}, "structure": {"cell": {"a": 4.116, "b": 12.797, "c": 9.913}, "sites": [["Na", "4c", 0, 0.2734, 0.25], ["Pa", "4a", 0, 0, 0], ["Se", "8f", 0, 0.3647, 0.5652], ["S", "4c", 0, 0.9291, 0.25]], "relaxed_in": "r²SCAN+rVV10", "starting_structure": "a calculated one from the Alexandria database"}, "ground_state": {"method": "r²SCAN+rVV10", "program": "dft", "energy_above_hull_meV_per_atom": 42, "magnetic_order": "none"}, "notes_on_the_results": {"on_the_method": {"known_error": "We have no test on bands as narrow as its electrons', whose masses depend strongly on the functional, and whose real carriers often hop as small polarons."}}, "run_times": {"this_property": ["r²SCAN+rVV10 single point with band energies, 6 runs (10 atoms, 48 k-points): from 7 s (bands at 52 k-points) to 32 s (bands at 320 k-points) on 16 vCPUs (Intel Xeon), summing to 1.9 min.", "r²SCAN+rVV10 single point with band energies (10 atoms, 48 k-points, bands at 1 k-point): 13 s on 4 vCPUs (Intel Xeon).", "BoltzTraP2, band interpolation and Boltzmann transport (10 atoms, 13 bands, 789 irreducible k-points): 34 s on 4 vCPUs (AMD EPYC).", "Together these used 33 vCPU-minutes."]}}